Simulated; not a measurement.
{"formula": "Li2V6O15", "space_group": "C2/m", "property": "electric field gradients and quadrupole couplings", "method": {"name": "r²SCAN+U (U = 1 eV on V)", "program": "dft", "known_error": "In our tests on 74 crystals, none a known magnet or with a U, 83 quadrupole couplings lay typically 10% from the measured ones, but small ones can be far off, and in four salts with nearly degenerate d orbitals Fe's Mössbauer splittings were mostly 1.6 to 3 times too large."}, "notes": ["The gradients are for atoms at rest. Vzz is the tensor's principal value of largest size. A coupling is the size of eQVzz/h, for the isotope's tabulated quadrupole moment Q (Stone, IAEA, INDC(NDS)-0833, 2021). A site's number counts its element's sites in the structure's order.", "The gradients are those of the magnetic state, whose order, uneven filling of the orbitals or slight distortion can give a site a gradient or an asymmetry that the structure's symmetry forbids. Where it makes a site's atoms differ, the largest is given. An NQR line leaves out the hyperfine field of that order, which would split it.", "The remaining notes are on the crystal's structure and ground state.", "r²SCAN+U can choose the wrong magnetic order, or give one to a crystal that really has none.", "A U can give moments to a compound with one d electron that really has none, as it does the metal SrVO₃, and VO₂, whose ions really pair."], "caution": "Some of these results are doubtful; see the notes after them.", "values": {"sites": {"Li": {"Vzz_1e21_V_per_m2": 0.12, "asymmetry": 0.54, "isotope": "7Li", "quadrupole_coupling_size_MHz": 0.116, "highest_NQR_line_MHz": 0.061}, "V1": {"Vzz_1e21_V_per_m2": 3.74, "asymmetry": 0.7, "Vzz_axis": "at 51° to its shortest bond (to O)", "isotope": "51V", "quadrupole_coupling_size_MHz": 4.7, "highest_NQR_line_MHz": 0.954}, "V2": {"Vzz_1e21_V_per_m2": 2.41, "asymmetry": 0.25, "Vzz_axis": "at 14° to its shortest bond (to O)", "isotope": "51V", "quadrupole_coupling_size_MHz": 3.03, "highest_NQR_line_MHz": 0.645}, "V3": {"Vzz_1e21_V_per_m2": -5.04, "asymmetry": 0.82, "Vzz_axis": "along b", "isotope": "51V", "quadrupole_coupling_size_MHz": 6.34, "highest_NQR_line_MHz": 1.26}, "O1": {"Vzz_1e21_V_per_m2": -3.35, "asymmetry": 0.98, "isotope": "17O", "quadrupole_coupling_size_MHz": 2.07, "highest_NQR_line_MHz": 0.55}, "O2": {"Vzz_1e21_V_per_m2": 0.81, "asymmetry": 0.96, "isotope": "17O", "quadrupole_coupling_size_MHz": 0.501, "highest_NQR_line_MHz": 0.133}, "O3": {"Vzz_1e21_V_per_m2": 3.4, "asymmetry": 0.55, "isotope": "17O", "quadrupole_coupling_size_MHz": 2.11, "highest_NQR_line_MHz": 0.601}, "O4": {"Vzz_1e21_V_per_m2": -5.2, "asymmetry": 0.76, "isotope": "17O", "quadrupole_coupling_size_MHz": 3.22, "highest_NQR_line_MHz": 0.886}, "O5": {"Vzz_1e21_V_per_m2": 1.88, "asymmetry": 0.73, "isotope": "17O", "quadrupole_coupling_size_MHz": 1.16, "highest_NQR_line_MHz": 0.322}, "O6": {"Vzz_1e21_V_per_m2": -4.37, "asymmetry": 0.85, "isotope": "17O", "quadrupole_coupling_size_MHz": 2.71, "highest_NQR_line_MHz": 0.734}, "O7": {"Vzz_1e21_V_per_m2": 0.73, "asymmetry": 0.81, "isotope": "17O", "quadrupole_coupling_size_MHz": 0.454, "highest_NQR_line_MHz": 0.124}, "O8": {"Vzz_1e21_V_per_m2": -1.21, "asymmetry": 0.73, "isotope": "17O", "quadrupole_coupling_size_MHz": 0.749, "highest_NQR_line_MHz": 0.207}}}, "structure": {"cell": {"a": 15.601, "b": 3.577, "c": 10.147, "beta": 113.12}, "sites": [["Li", "4i", 0.0187, 0, 0.3358], ["V", "4i", 0.1204, 0, 0.1117], ["V", "4i", 0.2905, 0, 0.4151], ["V", "4i", 0.3412, 0, 0.1104], ["O", "2a", 0, 0, 0], ["O", "4i", 0.1176, 0, 0.2699], ["O", "4i", 0.1839, 0, 0.9443], ["O", "4i", 0.2409, 0, 0.5706], ["O", "4i", 0.2702, 0, 0.2294], ["O", "4i", 0.365, 0, 0.9318], ["O", "4i", 0.4019, 0, 0.4959], ["O", "4i", 0.4451, 0, 0.2373]], "relaxed_in": "r²SCAN+U (U = 1 eV on V)", "starting_structure": "a calculated one from the Alexandria database"}, "ground_state": {"method": "r²SCAN+U", "program": "dft", "energy_above_hull_meV_per_atom": 29, "magnetic_order": "ferromagnetic", "kind_of_order_is_decided_in_this_method": false}, "notes_on_the_results": {"notes": ["By Löwdin's projections, V1's d orbitals hold 3.20 electrons, and dxy + dx²−y² − (dxz + dyz)/2 − dz² is +0.09, with z along the axis of Vzz; V2's d orbitals hold 3.19 electrons, and dxy + dx²−y² − (dxz + dyz)/2 − dz² is −0.12, with z along the axis of Vzz; V3's d orbitals hold 3.21 electrons, and dxy + dx²−y² − (dxz + dyz)/2 − dz² is −0.08, with z along the axis of Vzz. These counts move charge from anions to cations, so they compare only between sites with like neighbours, and to about 0.03 electron. A positive imbalance makes Vzz more positive, but uneven p orbitals, which aren't counted, often outweigh it.", "At Li, O1, O2, O3, O4, O5, O6, O7 and O8, a coarser mesh of k-points may change the gradient by up to a quarter, or by 0.04 × 10²¹ V/m² where it is small.", "Where the asymmetry is near 1, Vzz's sign and axis say little.", "The remaining notes are on the crystal's structure and ground state.", "Another structure of this formula, one from the Materials Project in space group C2/m too but with its atoms arranged differently, lies 6 meV per atom below the crystal.", "The magnetic order is undecided, since the lowest states are too close to rank with confidence.", "The electrons with a U may settle in several states, and this is the lowest that a search found in this cell.", "The ground state's Fermi level lies about 1.1 eV above a gap of about 0.9 eV, with 2 electrons between them for every 23 atoms.", "The crystal comes out as a metal with its U, which suits insulators: a U favours moments, and an order of charges or orbitals that would open a gap can be missed."]}, "run_times": {"this_property": ["r²SCAN+U single point with electric field gradients, 2 runs (23 atoms, spin-polarised): 97 s (400 k-points) and 4.0 min (800 k-points) on 16 vCPUs (Intel Xeon).", "r²SCAN+U single point (23 atoms, 648 k-points, spin-polarised): 4.0 min on 16 vCPUs (Intel Xeon).", "Together these used 2.5 vCPU-hours."]}}